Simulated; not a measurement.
{"fragment": "CH3NC(CH3)(O)O", "formula": "C3H6NO2", "face": "Cu(111)", "about": "Part of a network of reactions for the thermal atomic layer deposition of Cu on itself. The slab was cut from the crystal at rev-vdW-DF2's lattice (a = 3.608 Å), and is 6.2 Å thick, with its lowest 50% of atoms held. In rev-vdW-DF2's tests of this slab with Cl, CO and an adatom, a finer k-mesh than the energies' moved an energy of adsorption by up to 0.02 eV (1.4%), a wider cell (where the site was the same) by 0.03 eV (2.2%), and more held layers by 0.04 eV (3.0%), where the percentages are of those energies' mean size.", "method": "Plane-wave PAW DFT. rev-vdW-DF2 made the structures and vibrations, from starts that learned potentials proposed, and r²SCAN+rVV10, optB88-vdW and RPBE are single points on those structures. optB88-vdW is close kin to rev-vdW-DF2, so their agreement shows little, and RPBE has no dispersion, so it binds large fragments too weakly. A star marks what is adsorbed. Each fragment is alone in its cell on a clean face, where a film that grows is crowded and rough. Energies are electronic, with no zero-point energy unless they say so. The slab is Cu64, with its lowest 32 atoms held, in a cell of 0.90 nm² by 22.5 Å, with a dipole correction. Its k-mesh is 2×2 shifted for structures and 4×4 shifted for energies, which are extrapolated from a Gaussian smearing of 0.2 eV. Each energy had a search for lower electronic states. rev-vdW-DF2's also tested for a magnet, and the other methods have spin only where it found one. Free molecules and solids were relaxed in rev-vdW-DF2 too, in cells and meshes of their own, and each method has one cutoff for them and the slab. Atoms count as bonded within 1.22 times the sum of their covalent radii plus 0.1 Å, and hollows of different stacking aren't told apart. Wavenumbers are with the slab held still, so by the reduced mass the stretch of a bond to one of its atoms is too low, by up to about half where that atom is much the lighter.", "search": "The learned potential PET-MAD relaxed 112 starts, which were made by docking it at random sites. It then tried 96 changes to the lowest. Another learned potential relaxed 144 more starts. DFT relaxed 5 of the proposed structures.", "known_errors": ["Against 9 binding energies of H, O and small molecules on Ru, Rh and Ir, derived from measurements, the mean absolute error was 0.33 eV (29% of the mean size) in rev-vdW-DF2, 0.49 (43%) in r²SCAN+rVV10, 0.33 (29%) in optB88-vdW and 0.29 (25%) in RPBE. In rev-vdW-DF2, all of them were too strong. RPBE's error is mostly that of NH₃ and two alkanes, which it binds too weakly or not at all. In rev-vdW-DF2, 7 differences between them of over 0.2 eV (0.61 on average) were 25% off, and 100% had the right sign. So rev-vdW-DF2 missed our pass mark (0.2 eV and 25%, with differences under 50% off and 85% right in sign). Trends between faces are barely tested. No measured case had a halogen, a precursor or a large ligand, or was on Mo or a compound.", "A random 75 early fragments were searched again, about three times as hard and from another seed. In rev-vdW-DF2 that found a state over 0.1 eV lower (3% of a mean formation energy) in 6 of them, by at most 0.8 eV. The larger ones among them had had about 50 to 65 starts on PET-MAD, where later ones have 112."], "first_starts_that_became_something_else_on_PET-MAD": {"CH3NC(CH3)O* + O*": 21, "cyclo[C(CH3)(O)N(CH3)O]*": 9, "CH3C(O)N(CH3)O*": 6, "CH3C(O)2NCH2* + H*": 1, "others": 1}, "formation_energy_eV": {"reaction": "3 CH4(g) + NH3(g) + 2 H2O(g) → CH3NC(CH3)(O)O* + 6.5 H2(g)", "rev-vdW-DF2": 4.5, "r²SCAN+rVV10": 4.46, "optB88-vdW": 4.29, "RPBE": 6.77, "range": "2.48 eV, 50% of their mean size (0.21 eV without RPBE)", "signs": "agree"}, "in_rev-vdW-DF2": {"bonded": "N to 2 Cu; C to 1 Cu; O to 3 Cu (×2)", "bonds_to_the_slab_Å": {"N5–Cu(s)": [2.07, 2.08], "C6–Cu(s)": [2.33], "O11–Cu(s)": [2.04, 2.1, 2.11], "O12–Cu(s)": [2.04, 2.12, 2.18]}, "own_bonds_Å": {"C1–N5": 1.47, "N5–C6": 1.5, "C6–C7": 1.52, "C6–O11": 1.46, "C6–O12": 1.45}, "bader_charge_e": -1.54, "bader_charges_e": {"C1": 0.32, "N5": -0.99, "C6": 1.09, "C7": 0.05, "O11": -1.03, "O12": -1.03}, "work_function_eV": {"clean": 5.02, "with_it": 4.53}, "d_band_centre_of_the_bonded_atoms_when_clean_eV": -2.44, "largest_move_of_a_slab_atom_Å": 0.35, "wavenumbers_cm-1": "87 110 131 155 200 213 264 270 313 353 412 432 513 524 584 670 720 750 1017 1030 1071 1073 1091 1166 1349 1390 1414 1422 1439 1445 2889 2947 2963 2970 3040 3045", "poses_and_their_eV_above_it_on_the_structures_mesh": [["N to 2 Cu; C to 1 Cu; O to 3 Cu (×2)", 0.0], ["N to 2 Cu; O to 2 Cu; O to 1 Cu", 0.05], ["N to 2 Cu; C to 1 Cu; O to 3 Cu (×2)", 0.05]], "structure_Å": "C1 0.00 0.00 2.81; H2 0.60 -0.72 3.39; H3 -0.89 -0.53 2.44; H4 -0.34 0.80 3.49; N5 0.74 0.53 1.65; C6 2.00 1.26 1.98; C7 2.28 1.48 3.46; H8 2.40 0.52 3.99; H9 3.22 2.04 3.54; H10 1.48 2.06 3.93; O11 1.97 2.57 1.34; O12 3.14 0.56 1.41; Cu(s) -0.50 1.29 0.17; Cu(s) 0.77 -0.90 0.14; Cu(s) 2.08 1.31 -0.35; Cu(s) 3.37 3.54 0.10; Cu(s) 0.70 3.53 0.07; Cu(s) 4.63 1.32 0.11; Cu(s) 3.30 -0.97 0.08"}, "doubts": ["Some of these results are doubtful; see the notes after them."], "notes_on_the_results": {"doubts": ["In DFT 2 of its 5 starts didn't stay whole, and the lowest of those became CH3NC(CH3)O* + O*, so this minimum may be a high and short-lived one, whose energy is no guide to how strongly the face binds it."]}, "run_times": ["a search for a fragment's poses with the learned potential PET-MAD (76 atoms): 779 s on 16 vCPUs (AMD EPYC).", "relaxations with a learned potential, and not DFT (76 atoms): 29 s on one shared H100.", "rev-vdW-DF2 relaxation of a slab, 6 runs (64 to 76 atoms): 33 to 305 s each on 16 vCPUs (AMD EPYC, Intel Xeon).", "rev-vdW-DF2 single point on a slab, with a search for lower electronic states, 4 runs (64 to 76 atoms): 61 to 1,483 s each on 16 vCPUs (AMD EPYC, Intel Xeon).", "r²SCAN+rVV10 single point on a slab, with a search for lower electronic states, 2 runs (64 to 76 atoms): 156 to 207 s each on 16 vCPUs (AMD EPYC).", "optB88-vdW single point on a slab, with a search for lower electronic states, 2 runs (64 to 76 atoms): 51 to 118 s each on 16 vCPUs (AMD EPYC, Intel Xeon).", "RPBE single point on a slab, with a search for lower electronic states, 2 runs (64 to 76 atoms): 42 to 77 s each on 16 vCPUs (AMD EPYC, Intel Xeon).", "rev-vdW-DF2 force constants of an adsorbate by finite differences in the DFT code, 2 runs (76 atoms): 492 to 585 s each on 16 vCPUs (AMD EPYC)."]}